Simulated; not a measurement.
{"formula": "Na3Mn2TiSe6", "space_group": "C2/m", "property": "band gap", "method": {"name": "HSE06, without phonons or spin–orbit coupling", "program": "dft", "known_error": "In our tests HSE06 and r²SCAN disagreed on which magnets are half-metals, as on Co₂MnSi and Co₂FeSi, and we have no test of one spin's gap against measurement."}, "notes": ["HSE06 exaggerates a metal's splitting of the spins, and can make a half-metal of one that really has no such gap, or no moments.", "The calculation keeps the crystal's symmetry, so it could miss a gap that needs orbitals or charges to order, or atoms to pair.", "The remaining notes are on the crystal's structure and ground state.", "Without a U, r²SCAN can turn an insulating sulfide or selenide with moments into a metal, as r²SCAN did GaV₄S₈ in our tests, though most such metals had no gap in HSE06 either.", "r²SCAN can give a metal moments that are too large, or that the real one lacks, and can choose the wrong order."], "caution": "The crystal's structure or ground state is in some doubt; see the notes after the results.", "structure": {"cell": {"a": 6.57, "b": 11.554, "c": 7.175, "beta": 107.52}, "sites": [["Na", "2a", 0, 0, 0], ["Na", "4g", 0, 0.33, 0], ["Mn", "4h", 0, 0.1654, 0.5], ["Ti", "2d", 0, 0.5, 0.5], ["Se", "4i", 0.2486, 0, 0.7127], ["Se", "8j", 0.2358, 0.3376, 0.7092]], "relaxed_in": "r²SCAN", "starting_structure": "a calculated one from the Alexandria database"}, "values": {"band_gap_eV": 0.0, "gap_of_one_spin_eV": 1.69}, "ground_state": {"method": "r²SCAN", "program": "dft", "energy_above_hull_meV_per_atom": 5, "band_gap_eV": 0.0, "magnetic_order": "ferromagnetic", "kind_of_order_is_decided_in_this_method": false}, "notes_on_the_results": {"notes": ["It is a half-metal in HSE06: the minority spin has a gap of 1.69 eV, with the Fermi level about 0.4 eV above the gap's lower edge.", "In r²SCAN it is a half-metal too.", "The remaining notes are on the crystal's structure and ground state.", "The magnetic order is undecided, since the lowest states are too close to rank with confidence."]}, "run_times": {"this_property": ["HSE06 single point with band energies, 2 runs (12 atoms, 4×4×4 k-mesh, bands at 8 k-points, spin-polarised): 56 to 67 s each on 16 vCPUs (AMD EPYC).", "PBEsol+U single point, 2 runs (12 atoms, 12 k-points, spin-polarised): 6 to 8 s each on 4 vCPUs.", "PBEsol+U search for the lowest filling of the orbitals (12 atoms, 12 k-points, spin-polarised, light settings): 13 s on 4 vCPUs (Intel Xeon).", "Together these used 35 vCPU-minutes."]}}